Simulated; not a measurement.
{"formula": "Sr2HoSbO6", "space_group": "P2_1/c", "property": "infrared spectrum", "method": {"name": "r²SCAN, from the harmonic vibrations at Γ and the Born charges", "program": "our DFT code", "known_error": "In our tests of r²SCAN on 200 measured infrared and Raman lines of 41 crystals, half of the frequencies were within 1.6% and nine in ten within 7%, soft ones worst, but no intensity was compared with a measurement; none of those tests used our PAW files with 4f in the core."}, "notes": ["By symmetry, the optical modes are 12Ag + 12Bg, seen in Raman spectra alone; and 17Au + 16Bu, seen in infrared spectra alone.", "Only a few kinds of bond are examined in naming a mode's motion, so it may also stretch others.", "The lines are at their harmonic, transverse frequencies. Stability away from Γ wasn't calculated. Intensities are areas, averaged over directions and for a mole of the formula as it's written. A relative one has the largest as 100, and is null where symmetry forbids the line. Brackets give the direction of the field that is absorbed. Only the main shares of the kinetic energy are given.", "The values leave out spin–orbit coupling.", "The remaining notes are on the crystal's structure and ground state.", "Ho is calculated as trivalent, with its 4f electrons held in the core, so their moment and levels are left out. Its PAW file is pslibrary's, regenerated with an added f projector that was set by agreement with VASP.", "The gap in r²SCAN is usually too narrow, but the 4f levels that are left out, above all Pr's and Tb's, can really lie inside a wide gap, and make the real one narrower still.", "The ground state's values with spin–orbit coupling are our DFT code's without it, plus the changes that VASP finds in r²SCAN, since our DFT code can't add it with our PAW files that hold 4f electrons in the core."], "caution": "Some of these results are doubtful; see the notes after them.", "structure": {"cell": {"a": 5.804, "b": 5.847, "c": 10.051, "beta": 125.07}, "sites": [["Sr", "4e", 0.2578, 0.0315, 0.7505], ["Ho", "2a", 0, 0, 0], ["Sb", "2d", 0.5, 0, 0.5], ["O", "4e", 0.1905, 0.0187, 0.2642], ["O", "4e", 0.2675, 0.7023, 0.038], ["O", "4e", 0.3406, 0.228, 0.04]], "relaxed_in": "r²SCAN", "starting_structure": "a calculated one from the Materials Project"}, "values": {"infrared_active_lines": 33, "strongest_line_cm-1": 351, "its_intensity_km_per_mol": 979, "total_intensity_km_per_mol": 7650, "highest_polar_longitudinal_frequency_cm-1": 719, "lines": [{"frequency_cm-1": 89, "symmetry": "Au (∥ b)", "relative_intensity": 0, "raman_active": false, "kinetic_energy": "Sr 44%, Ho 34%"}, {"frequency_cm-1": 92, "symmetry": "Bu (⊥ b)", "relative_intensity": 1, "raman_active": false, "kinetic_energy": "Ho 48%, Sr 45%"}, {"frequency_cm-1": 97, "symmetry": "Ag", "relative_intensity": null, "raman_active": true, "kinetic_energy": "Sr 78%, O 22%"}, {"frequency_cm-1": 103, "symmetry": "Au (∥ b)", "relative_intensity": 3, "raman_active": false, "kinetic_energy": "Sr 73%, Ho 19%"}, {"frequency_cm-1": 112, "symmetry": "Ag", "relative_intensity": null, "raman_active": true, "kinetic_energy": "Sr 56%, O 44%"}, {"frequency_cm-1": 113, "symmetry": "Bu (⊥ b)", "relative_intensity": 8, "raman_active": false, "kinetic_energy": "Sb 35%, Sr 35%, O 22%"}, {"frequency_cm-1": 114, "symmetry": "Bg", "relative_intensity": null, "raman_active": true, "kinetic_energy": "Sr 93%"}, {"frequency_cm-1": 122, "symmetry": "Au (∥ b)", "relative_intensity": 5, "raman_active": false, "kinetic_energy": "Sr 53%, Sb 23%"}, {"frequency_cm-1": 128, "symmetry": "Ag", "relative_intensity": null, "raman_active": true, "kinetic_energy": "Sr 94%"}, {"frequency_cm-1": 130, "symmetry": "Au (∥ b)", "relative_intensity": 0, "raman_active": false, "kinetic_energy": "Ho 76%, Sb 19%"}, {"frequency_cm-1": 134, "symmetry": "Bu (⊥ b)", "relative_intensity": 18, "raman_active": false, "kinetic_energy": "Sr 62%, Ho 19%"}, {"frequency_cm-1": 136, "symmetry": "Bg", "relative_intensity": null, "raman_active": true, "kinetic_energy": "Sr 78%, O 22%"}, {"frequency_cm-1": 140, "symmetry": "Bg", "relative_intensity": null, "raman_active": true, "kinetic_energy": "O 87%"}, {"frequency_cm-1": 141, "symmetry": "Au (∥ b)", "relative_intensity": 16, "raman_active": false, "kinetic_energy": "Sr 63%"}, {"frequency_cm-1": 146, "symmetry": "Bu (⊥ b)", "relative_intensity": 13, "raman_active": false, "kinetic_energy": "Sr 62%, Ho 19%"}, {"frequency_cm-1": 149, "symmetry": "Bg", "relative_intensity": null, "raman_active": true, "kinetic_energy": "O 76%, Sr 24%"}, {"frequency_cm-1": 156, "symmetry": "Bg", "relative_intensity": null, "raman_active": true, "kinetic_energy": "Sr 79%, O 21%"}, {"frequency_cm-1": 170, "symmetry": "Ag", "relative_intensity": null, "raman_active": true, "kinetic_energy": "Sr 61%, O 39%"}, {"frequency_cm-1": 184, "symmetry": "Au (∥ b)", "relative_intensity": 17, "raman_active": false, "kinetic_energy": "Sb 40%, O 30%, Ho 28%"}, {"frequency_cm-1": 192, "symmetry": "Bu (⊥ b)", "relative_intensity": 32, "raman_active": false, "kinetic_energy": "Ho 54%, O 29%"}, {"frequency_cm-1": 194, "symmetry": "Bu (⊥ b)", "relative_intensity": 45, "raman_active": false, "kinetic_energy": "Ho 46%, O 30%, Sb 23%"}, {"frequency_cm-1": 199, "symmetry": "Au (∥ b)", "relative_intensity": 29, "raman_active": false, "kinetic_energy": "Ho 44%, O 29%, Sb 27%"}, {"frequency_cm-1": 199, "symmetry": "Bu (⊥ b)", "relative_intensity": 25, "raman_active": false, "kinetic_energy": "O 34%, Ho 32%, Sb 18%"}, {"frequency_cm-1": 213, "symmetry": "Au (∥ b)", "relative_intensity": 1, "raman_active": false, "kinetic_energy": "O 41%, Ho 27%, Sr 21%"}, {"frequency_cm-1": 218, "symmetry": "Ag", "relative_intensity": null, "raman_active": true, "kinetic_energy": "O 95%"}, {"frequency_cm-1": 245, "symmetry": "Ag", "relative_intensity": null, "raman_active": true, "kinetic_energy": "O 96%"}, {"frequency_cm-1": 253, "symmetry": "Au (∥ b)", "relative_intensity": 0, "raman_active": false, "kinetic_energy": "O 86%"}, {"frequency_cm-1": 255, "symmetry": "Au (∥ b)", "relative_intensity": 0, "raman_active": false, "kinetic_energy": "O 85%"}, {"frequency_cm-1": 265, "symmetry": "Bg", "relative_intensity": null, "raman_active": true, "kinetic_energy": "O 91%"}, {"frequency_cm-1": 272, "symmetry": "Bu (⊥ b)", "relative_intensity": 4, "raman_active": false, "kinetic_energy": "O 84%"}, {"frequency_cm-1": 276, "symmetry": "Bu (⊥ b)", "relative_intensity": 4, "raman_active": false, "kinetic_energy": "O 85%"}, {"frequency_cm-1": 305, "symmetry": "Au (∥ b)", "relative_intensity": 16, "raman_active": false, "kinetic_energy": "O 91%"}, {"frequency_cm-1": 324, "symmetry": "Bu (⊥ b)", "relative_intensity": 5, "raman_active": false, "kinetic_energy": "O 79%, Sb 18%"}, {"frequency_cm-1": 330, "symmetry": "Au (∥ b)", "relative_intensity": 71, "raman_active": false, "kinetic_energy": "O 49%, Sb 47%"}, {"frequency_cm-1": 338, "symmetry": "Ag", "relative_intensity": null, "raman_active": true, "kinetic_energy": "O 99%"}, {"frequency_cm-1": 342, "symmetry": "Bu (⊥ b)", "relative_intensity": 82, "raman_active": false, "kinetic_energy": "O 63%, Sb 34%"}, {"frequency_cm-1": 351, "symmetry": "Bu (⊥ b)", "relative_intensity": 100, "raman_active": false, "kinetic_energy": "O 65%, Sb 33%"}, {"frequency_cm-1": 366, "symmetry": "Bg", "relative_intensity": null, "raman_active": true, "kinetic_energy": "O 99%"}, {"frequency_cm-1": 373, "symmetry": "Bu (⊥ b)", "relative_intensity": 2, "raman_active": false, "kinetic_energy": "O 66%, Sb 26%"}, {"frequency_cm-1": 387, "symmetry": "Au (∥ b)", "relative_intensity": 0, "raman_active": false, "kinetic_energy": "O 70%, Sb 24%"}, {"frequency_cm-1": 395, "symmetry": "Bg", "relative_intensity": null, "raman_active": true, "kinetic_energy": "O 99%"}, {"frequency_cm-1": 406, "symmetry": "Ag", "relative_intensity": null, "raman_active": true, "kinetic_energy": "O 100%"}, {"frequency_cm-1": 411, "symmetry": "Ag", "relative_intensity": null, "raman_active": true, "kinetic_energy": "O 100%"}, {"frequency_cm-1": 439, "symmetry": "Bg", "relative_intensity": null, "raman_active": true, "kinetic_energy": "O 100%"}, {"frequency_cm-1": 456, "symmetry": "Au (∥ b)", "relative_intensity": 2, "raman_active": false, "kinetic_energy": "O 80%, Sb 15%"}, {"frequency_cm-1": 575, "symmetry": "Ag", "relative_intensity": null, "raman_active": true, "kinetic_energy": "O 100%", "motion": "stretches Sb–O"}, {"frequency_cm-1": 576, "symmetry": "Bg", "relative_intensity": null, "raman_active": true, "kinetic_energy": "O 100%", "motion": "stretches Sb–O"}, {"frequency_cm-1": 578, "symmetry": "Ag", "relative_intensity": null, "raman_active": true, "kinetic_energy": "O 100%", "motion": "stretches Sb–O"}, {"frequency_cm-1": 602, "symmetry": "Bu (⊥ b)", "relative_intensity": 8, "raman_active": false, "kinetic_energy": "O 94%", "motion": "stretches Sb–O"}, {"frequency_cm-1": 603, "symmetry": "Au (∥ b)", "relative_intensity": 14, "raman_active": false, "kinetic_energy": "O 93%", "motion": "stretches Sb–O"}, {"frequency_cm-1": 606, "symmetry": "Au (∥ b)", "relative_intensity": 75, "raman_active": false, "kinetic_energy": "O 94%", "motion": "stretches Sb–O"}, {"frequency_cm-1": 612, "symmetry": "Bu (⊥ b)", "relative_intensity": 90, "raman_active": false, "kinetic_energy": "O 94%", "motion": "stretches Sb–O"}, {"frequency_cm-1": 614, "symmetry": "Au (∥ b)", "relative_intensity": 10, "raman_active": false, "kinetic_energy": "O 94%", "motion": "stretches Sb–O"}, {"frequency_cm-1": 618, "symmetry": "Bu (⊥ b)", "relative_intensity": 85, "raman_active": false, "kinetic_energy": "O 95%", "motion": "stretches Sb–O"}, {"frequency_cm-1": 705, "symmetry": "Bg", "relative_intensity": null, "raman_active": true, "kinetic_energy": "O 99%", "motion": "stretches Sb–O"}, {"frequency_cm-1": 737, "symmetry": "Bg", "relative_intensity": null, "raman_active": true, "kinetic_energy": "O 100%", "motion": "stretches Sb–O"}, {"frequency_cm-1": 751, "symmetry": "Ag", "relative_intensity": null, "raman_active": true, "kinetic_energy": "O 100%", "motion": "stretches Sb–O"}]}, "ground_state": {"method": "r²SCAN", "program": "our DFT code", "energy_above_hull_meV_per_atom": 0, "magnetic_order_without_4f_moments": "none"}, "notes_on_the_results": {"notes": ["The second strongest line, at 612 cm⁻¹, is 90% as strong as the strongest, so a small error could make them change places.", "The Born charges, as means over directions and each element's atoms, are 2.48 for Sr, 4.12 for Ho, 4.83 for Sb and −2.32 for O. A line's dipole needn't follow from the mean Born charges, since their principal values run from −3.26 to −1.76 for O.", "The remaining notes are on the crystal's structure and ground state.", "Learned potentials relaxed some other structures of this formula and put them higher, and DFT didn't calculate them, so one may still be lower."]}, "run_times": {"this_property": ["Our DFT code, r²SCAN DFPT Γ-point phonons, permittivity and Born charges with their ground state (20 atoms, 36 k-points, 144-point k-mesh for the field's response in a reduced basis): 7.9 min on 16 vCPUs (AMD EPYC)."]}}